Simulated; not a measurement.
{"material": "P6₃/mmc Os(0001) on Fm-3m ScSe(100)", "family": "joints between two conductors", "design": {"substrate": "ScSe", "film": "Os", "fit": 1}, "method": "One abrupt interface between two stoichiometric slabs in vacuum, at 0 K, with the film strained to the substrate. Each crystal was relaxed beforehand in r²SCAN+rVV10 in VASP. The learned potential PET-MAD ranked its faces and endings, and with D3 chose the arrangement, and but for a ferromagnet set the film's thinning and inner displacements and each slab's far face, which DFT holds as they are. r²SCAN+rVV10 in our DFT code (PAW, 480 eV, dipole correction) relaxed up to 6 Å on each side of the interface, and the same atoms of each slab alone, for up to three pairs of endings. The values are those of the pair with the highest work of separation less what its two cuts cost in the potential.", "check_against_measurements": {"summary": "The works were compared with published values for 30 pairs. The 6 pairs of solid elements, whose values rest on estimated surface energies, were 0.27 J/m² off (root mean square), but the 24 of a metal on a carbide, nitride or boride, mostly measured as liquid drops and then raised by 28% (the median by which the solid metals' calculated surface energies exceed their liquids' measured surface tensions), were 1.3 J/m² too high on average, and their differences hardly beat predicting none (1.15 against 1.26 J/m²). The work functions of 41 faces, nearly all of elements, were 0.31 eV off, and 0.11 eV too low on average. Works between other compounds, and the distance, are unchecked. About a fifth of the library was added after this comparison: most of its magnets, ordered alloys and semimetals, every crystal of over 24 atoms, and those with Pr, Nd or a noble gas.", "properties": {"work of separation": {"bar": "missed, with an error in a change of 1.18 J/m², against a bar of 0.45 and 1.44 for predicting no change", "least_change_taken_as_resolved": "1.45 J/m²"}, "contact potential": {"bar": "missed, with an error in a change of 0.41 eV, against a bar of 0.30 and 0.82 for predicting no change", "least_change_taken_as_resolved": "0.45 eV"}}}, "warnings": ["Nothing tests whether the two crystals would react, or whether this interface could be grown. Other faces, endings or oxygen contents can give very different values."], "substrate": {"formula": "ScSe", "space_group": "Fm-3m", "lattice_lengths_A": [5.454, 5.454, 5.454], "face": "(100)", "cells_in_the_ending": 1, "outer_planes_before_relaxing": "ScSe, ScSe at 2.7 Å", "bare_work_function_eV": 3.04}, "film": {"formula": "Os", "space_group": "P6_3/mmc", "lattice_lengths_A": [2.728, 2.728, 4.315], "face": "(0001)", "cells_in_the_ending": 1, "outer_planes_before_relaxing": "Os, Os at 2.2 Å", "bare_work_function_eV": 5.51}, "fit": "12 cells of Os(0001) on 5 of ScSe(100), with [11-20] along [001], in 74.4 Å² and 122 atoms; the film is strained by −0.1% and −3.8% in the plane and +1.0% along its normal", "values": {"work_of_separation_J_per_m2": 2.43, "shortest_distance_across_A": 2.55, "contact_potential_eV": 2.47}, "standard_errors": {}, "definitions": {"work_of_separation_J_per_m2": "The energy to part the interface into two relaxed slabs, with the film still strained.", "shortest_distance_across_A": "The shortest distance between an atom of the substrate and one of the film.", "contact_potential_eV": "The film's work function less the substrate's, on the bare faces that join."}, "search": ["the learned potential PET-MAD, with D3's dispersion, relaxed 32 placings, and has a work of separation of 2.40 J/m² for this one", "ScSe ends, before relaxing and in one cell of its face, in ScSe, ScSe at 2.7 Å", "Os ends, before relaxing and in one cell of its face, in Os, Os at 2.2 Å"], "other_endings": [], "bonding": "shortest distance across 2.55 Å (Os–Sc, the film's atom first); contacts within 1.17 times their covalent radii and 0.7 Å of both atoms' shortest: Os–Sc 17.5 per nm² at 2.55–3.10 Å", "structure": {"cell_A": [[3.856, 3.856, 0.0], [-11.569, 7.713, 0.0], [0.0, 0.0, 38.4]], "symbols": "Sc Se Sc Se Sc Se Sc Se Sc Se Sc Se Sc Se Sc Se Sc Se Sc Se Sc Se Sc Se Sc Se Sc Se Sc Se Sc Se Sc Se Sc Se Sc Se Sc Se Sc Se Sc Se Sc Se Sc Se Sc Se Os Os Os Os Os Os Os Os Os Os Os Os Os Os Os Os Os Os Os Os Os Os Os Os Os Os Os Os Os Os Os Os Os Os Os Os Os Os Os Os Os Os Os Os Os Os Os Os Os Os Os Os Os Os Os Os Os Os Os Os Os Os Os Os Os Os Os Os Os Os Os Os", "substrate_atoms": 50, "positions_from_the_learned_potential_A": [[-7.71, 7.7, 7.07], [-5.79, 9.63, 6.72], [-5.79, 9.63, 9.5], [-7.72, 7.7, 9.64], [-7.71, 7.71, 12.29], [-5.78, 9.64, 12.29], [-5.77, 9.65, 14.96], [-7.71, 7.72, 15.04], [-7.73, 7.72, 18.38], [-5.77, 9.63, 17.68], [-3.86, 3.85, 7.07], [-1.93, 5.77, 6.72], [-1.93, 5.77, 9.5], [-3.86, 3.85, 9.64], [-3.86, 3.86, 12.29], [-1.93, 5.78, 12.29], [-1.94, 5.8, 14.95], [-3.85, 3.86, 15.04], [-3.76, 3.72, 18.46], [-1.98, 5.82, 17.64], [-3.86, 7.7, 7.07], [-5.79, 5.77, 6.72], [-5.79, 5.77, 9.5], [-3.86, 7.7, 9.64], [-3.86, 7.71, 12.29], [-5.78, 5.78, 12.29], [-5.79, 5.79, 15.0], [-3.86, 7.72, 15.03], [-3.84, 7.71, 18.48], [-5.78, 5.78, 17.69], [-7.71, 11.56, 7.07], [-9.64, 9.63, 6.72], [-9.64, 9.63, 9.5], [-7.72, 11.56, 9.64], [0.0, 0.0, 12.29], [1.93, 1.93, 12.29], [-9.64, 9.64, 15.0], [-11.56, 7.71, 15.04], [-11.54, 7.7, 18.46], [1.91, 1.95, 17.7], [-0.0, 3.85, 7.07], [-1.93, 1.92, 6.72], [-1.93, 1.92, 9.5], [-0.0, 3.85, 9.64], [0.0, 3.86, 12.29], [-1.93, 1.93, 12.29], [-1.92, 1.92, 14.96], [-0.0, 3.87, 15.04], [-0.13, 3.98, 18.49], [-1.88, 1.88, 17.64], [-8.02, 6.27, 31.68], [-7.58, 7.75, 29.57], [-8.02, 6.26, 27.37], [-7.58, 7.74, 25.2], [-8.02, 6.24, 23.01], [-7.57, 7.76, 20.93], [-6.09, 8.2, 31.68], [-5.65, 9.68, 29.57], [-6.09, 8.19, 27.37], [-5.65, 9.68, 25.2], [-6.07, 8.2, 23.03], [-5.64, 9.66, 20.87], [-5.45, 5.63, 31.68], [-5.01, 7.11, 29.57], [-5.45, 5.62, 27.37], [-5.0, 7.11, 25.2], [-5.45, 5.62, 23.08], [-5.04, 7.08, 20.85], [-0.95, 6.91, 31.68], [-4.37, 4.54, 29.57], [-0.95, 6.9, 27.37], [-4.36, 4.53, 25.2], [-0.95, 6.9, 23.0], [-4.35, 4.55, 20.89], [-3.52, 7.55, 31.68], [-6.94, 5.18, 29.57], [-3.52, 7.54, 27.37], [-6.94, 5.17, 25.2], [-3.51, 7.54, 22.94], [-6.91, 5.2, 20.83], [-2.88, 4.98, 31.68], [-2.44, 6.47, 29.57], [-2.87, 4.97, 27.37], [-2.44, 6.47, 25.2], [-2.87, 4.98, 23.02], [-2.42, 6.46, 20.83], [-2.24, 2.41, 31.68], [-1.8, 3.9, 29.57], [-2.23, 2.4, 27.37], [-1.79, 3.89, 25.2], [-2.23, 2.4, 23.02], [-1.81, 3.87, 20.84], [-0.31, 4.34, 31.68], [0.13, 5.82, 29.57], [-0.3, 4.33, 27.37], [0.13, 5.82, 25.19], [-0.3, 4.32, 23.01], [0.15, 5.83, 20.84], [0.33, 1.77, 31.68], [0.78, 3.25, 29.57], [0.34, 1.76, 27.37], [0.78, 3.25, 25.19], [0.33, 1.75, 23.0], [0.79, 3.24, 20.88], [-6.74, 10.77, 31.68], [-10.15, 8.4, 29.57], [-6.73, 10.76, 27.37], [-10.16, 8.39, 25.2], [-6.73, 10.76, 22.96], [-10.13, 8.38, 20.84], [2.26, 3.7, 31.68], [-1.15, 1.32, 29.57], [2.27, 3.69, 27.37], [-1.15, 1.32, 25.2], [2.28, 3.7, 23.01], [-1.13, 1.32, 20.85], [-8.67, 8.84, 31.68], [-8.22, 10.32, 29.57], [-8.66, 8.83, 27.37], [-8.21, 10.33, 25.2], [-8.66, 8.83, 23.08], [-8.23, 10.29, 20.85]], "relaxed_positions_A": [[-7.71, 7.7, 7.07], [-5.79, 9.63, 6.72], [-5.79, 9.63, 9.5], [-7.72, 7.7, 9.64], [-7.71, 7.71, 12.29], [-5.78, 9.64, 12.29], [-5.78, 9.64, 15.01], [-7.71, 7.72, 15.04], [-7.73, 7.74, 18.46], [-5.77, 9.64, 17.69], [-3.86, 3.85, 7.07], [-1.93, 5.77, 6.72], [-1.93, 5.77, 9.5], [-3.86, 3.85, 9.64], [-3.86, 3.86, 12.29], [-1.93, 5.78, 12.29], [-1.93, 5.8, 15.02], [-3.85, 3.86, 15.04], [-3.75, 3.75, 18.53], [-1.96, 5.83, 17.66], [-3.86, 7.7, 7.07], [-5.79, 5.77, 6.72], [-5.79, 5.77, 9.5], [-3.86, 7.7, 9.64], [-3.86, 7.71, 12.29], [-5.78, 5.78, 12.29], [-5.79, 5.79, 15.03], [-3.86, 7.72, 15.03], [-3.86, 7.72, 18.55], [-5.78, 5.79, 17.65], [-7.71, 11.56, 7.07], [-9.64, 9.63, 6.72], [-9.64, 9.63, 9.5], [-7.72, 11.56, 9.64], [0.0, 0.0, 12.29], [1.93, 1.93, 12.29], [-9.64, 9.64, 15.03], [-11.56, 7.71, 15.03], [-11.52, 7.68, 18.53], [1.93, 1.94, 17.65], [-0.0, 3.85, 7.07], [-1.93, 1.92, 6.72], [-1.93, 1.92, 9.5], [-0.0, 3.85, 9.64], [0.0, 3.86, 12.29], [-1.93, 1.93, 12.29], [-1.92, 1.93, 15.02], [0.0, 3.86, 15.04], [-0.09, 3.96, 18.56], [-1.87, 1.88, 17.66], [-8.02, 6.27, 31.79], [-7.58, 7.75, 29.68], [-8.02, 6.26, 27.48], [-7.58, 7.74, 25.26], [-8.02, 6.25, 23.11], [-7.57, 7.74, 21.0], [-6.09, 8.19, 31.79], [-5.65, 9.68, 29.68], [-6.09, 8.18, 27.48], [-5.66, 9.68, 25.26], [-6.08, 8.19, 23.12], [-5.65, 9.67, 20.96], [-5.45, 5.62, 31.79], [-5.01, 7.11, 29.68], [-5.45, 5.61, 27.48], [-5.0, 7.11, 25.26], [-5.45, 5.62, 23.16], [-5.02, 7.1, 20.96], [-0.95, 6.91, 31.79], [-4.37, 4.54, 29.68], [-0.95, 6.9, 27.48], [-4.37, 4.53, 25.26], [-0.94, 6.9, 23.1], [-4.37, 4.54, 20.98], [-3.52, 7.55, 31.79], [-6.94, 5.18, 29.68], [-3.52, 7.54, 27.48], [-6.94, 5.17, 25.26], [-3.52, 7.54, 23.05], [-6.94, 5.18, 20.95], [-2.88, 4.98, 31.79], [-2.44, 6.46, 29.68], [-2.87, 4.97, 27.48], [-2.44, 6.46, 25.26], [-2.88, 4.97, 23.11], [-2.44, 6.46, 20.95], [-2.24, 2.41, 31.79], [-1.8, 3.89, 29.68], [-2.23, 2.4, 27.48], [-1.79, 3.89, 25.26], [-2.24, 2.41, 23.11], [-1.81, 3.88, 20.95], [-0.31, 4.34, 31.79], [0.13, 5.82, 29.68], [-0.3, 4.33, 27.48], [0.13, 5.82, 25.26], [-0.3, 4.33, 23.09], [0.13, 5.82, 20.95], [0.33, 1.77, 31.79], [0.78, 3.25, 29.68], [0.34, 1.76, 27.48], [0.78, 3.25, 25.26], [0.33, 1.75, 23.11], [0.79, 3.24, 20.99], [-6.74, 10.76, 31.79], [-10.15, 8.39, 29.68], [-6.73, 10.75, 27.48], [-10.16, 8.39, 25.26], [-6.73, 10.76, 23.08], [-10.15, 8.38, 20.95], [2.26, 3.69, 31.79], [-1.15, 1.32, 29.68], [2.27, 3.68, 27.48], [-1.16, 1.32, 25.25], [2.27, 3.69, 23.11], [-1.14, 1.32, 20.97], [-8.67, 8.84, 31.79], [-8.22, 10.32, 29.68], [-8.66, 8.83, 27.48], [-8.22, 10.32, 25.26], [-8.67, 8.83, 23.15], [-8.23, 10.31, 20.96]], "largest_force_eV_per_A": 0.049}, "run_times": ["structure search with the learned potential PET-MAD and D3 (122 atoms): 149 s on 16 vCPUs (AMD EPYC).", "r²SCAN+rVV10 relaxation of a slab in our DFT code, 3 runs (50 to 122 atoms): 120 to 460 s each on 16 vCPUs (AMD EPYC, Intel Xeon).", "r²SCAN+rVV10 single point of a slab in our DFT code (122 atoms): 207 s on 60 vCPUs (AMD EPYC).", "r²SCAN+rVV10 single point of a slab in our DFT code, 2 runs (50 to 72 atoms): 82 to 124 s each on 16 vCPUs (Intel Xeon)."]}